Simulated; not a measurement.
{"formula": "MoOF", "space_group": "P3m1", "property": "band gap and magnetic moments under pressure", "method": {"name": "r²SCAN+U+rVV10 (U = 2.7 eV on Mo), from cells of slightly less and more volume with the shape and atoms relaxed, at 0 K", "program": "our DFT code", "known_error": "In our tests of r²SCAN on nine mostly stiff crystals without moments, the gap's dE/d ln V was on average 1.0 eV from the measured one and its dE/dP 7 meV per GPa, though a soft crystal's error per GPa can be many times that, and those tests say nothing of a magnet's slopes."}, "notes": ["Its molecules, chains or layers are only weakly bound to one another, so the modulus, and any slope per GPa, is rough.", "The remaining notes are on the crystal's structure and ground state.", "In r²SCAN+U, our DFT code puts Mo₂O₃, of which our lists have no measured sample, 0.2 eV per Mo below a mixture of Mo and MoO₂, with the metal at its fitted energy. VASP, whose U acts on other orbitals, puts it 0.1 eV above. So the energy of a reaction in which trivalent Mo changes its valence is unsure by a few tenths of an eV per Mo, which can bear on the energy above the hull.", "r²SCAN+U+rVV10 can choose the wrong magnetic order, or give one to a crystal that really has none."], "caution": "Some of these results are doubtful; see the notes after them.", "values": {"gap_slope_with_pressure_meV_per_GPa": 9.3, "gap_slope_with_log_volume_eV": -0.38, "least_direct_gap_slope_with_log_volume_eV": -0.08, "log_moment_slope_with_log_volume": 0.11, "hydrostatic_bulk_modulus_GPa": 41.2}, "structure": {"cell": {"a": 3.326, "c": 3.976}, "sites": [["Mo", "1a", 0, 0, 0], ["O", "1b", "1/3", "2/3", 0.1972], ["F", "1c", "2/3", "1/3", 0.7397]], "relaxed_in": "r²SCAN+U+rVV10 (U = 2.7 eV on Mo)", "starting_structure": "a calculated one from the Alexandria database"}, "ground_state": {"method": "r²SCAN+U+rVV10", "program": "our DFT code", "energy_above_hull_meV_per_atom": 191, "band_gap_eV": 3.15, "magnetic_order": "antiferromagnetic"}, "notes_on_the_results": {"notes": ["With 2% less and more volume (steps of 0.02 in ln V), and the shape and atoms relaxed, in the same magnetic order, the pressure changes by +0.90 and −0.75 GPa, which is a bulk modulus of 41.2 GPa. Each 1% of volume changes a by 0.02% and c by 0.95%.", "The r²SCAN+U+rVV10 gap changes by +7 meV when squeezed and by −8 meV when stretched, so dE/d ln V is −0.38 eV and dE/dP is 9.3 meV per GPa.", "The least direct gap changes by +2 meV when squeezed and by −2 meV when stretched, so its dE/d ln V is −0.08 eV and its dE/dP is 2.1 meV per GPa.", "The integral of the spin density's size, which is 1.00 μB per atom, changes by −0.23% when squeezed and by +0.20% when stretched, so d ln m/d ln V is 0.11.", "A slope of under 1 eV in the volume is within the method's error, so even its sign is unsure.", "The remaining notes are on the crystal's structure and ground state.", "Another structure of this formula, one built by analogy with a form of CrOF, in space group P2_1/c, lies 119 meV per atom below the crystal.", "A U works against bonds between atoms of Mo or W, and favours moments in their place. In this crystal, atoms of Mo or W have moments, and their polyhedra share edges or faces. Not all such neighbours really bond. But if these do, their moments, their couplings and the gap may be false, and a form with shorter bonds may be more stable. An oxide may also seem much more stable than it is: of 36 with such moments, the U lowered the energy above the hull in 28, and by over 100 meV per atom in 11.", "The gap in r²SCAN+U+rVV10 may be too narrow, but a U on Mo or W can also open a gap in a crystal that is really a metal."]}, "run_times": {"this_property": ["Our DFT code, r²SCAN+U+rVV10 relaxation in a fixed cell, 5 runs (6 atoms, 605 k-points, spin-polarised): from 4 s (1 step) to 11 s (4 steps) on 16 vCPUs (AMD EPYC), summing to 38 s.", "Our DFT code, r²SCAN+U+rVV10 single point with band energies, 3 runs (6 atoms, 605 k-points, bands at 55 k-points, spin-polarised): 14 to 17 s each on 4 vCPUs (AMD EPYC), summing to 45 s.", "Together these used 13 vCPU-minutes."]}}